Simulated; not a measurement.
{"formula": "Sr2Ta2O7", "space_group": "Cmc2_1", "property": "electronic permittivity and Born charges", "method": {"name": "HSE06 perturbation theory, with the ions held, on the structure from r²SCAN", "program": "dft", "known_error": "In our tests of HSE06 on 19 crystals without moments, the electronic permittivity was typically 2% from the measured one, and at worst 35% too low."}, "notes": ["The indices and the reflectance, at normal incidence, hold well below the gap and above the vibrations, and the polarisability is by Clausius and Mossotti's relation. A single permittivity is a mean over directions, and the single index and the reflectance follow from the mean electronic permittivity. The principal indices are listed lowest first, and the birefringence is their spread.", "Tensors have x along a and y in the plane of a and b, and a Born tensor is that of the atom at its site's listed position, with a row for each direction of the field. An element's sites are numbered in the structure's order.", "The structure's stability wasn't tested in HSE06.", "The values leave out spin–orbit coupling.", "The remaining notes are on the crystal's structure and ground state.", "In a wide-gap oxide of Ti, V, Nb, Ta, Mo or W, the gap in r²SCAN is typically 0 to 15% below the measured edge of absorption, by our tests."], "structure": {"cell": {"a": 3.959, "b": 27.291, "c": 5.7}, "sites": [["Sr", "4a", 0, 0.0533, 0], ["Sr", "4a", 0, 0.2133, 0.4835], ["Ta", "4a", 0, 0.3402, 0.4918], ["Ta", "4a", 0, 0.4449, 0.9975], ["O", "4a", 0, 0.0471, 0.501], ["O", "4a", 0, 0.1494, 0.9979], ["O", "4a", 0, 0.292, 0.7231], ["O", "4a", 0, 0.2954, 0.2468], ["O", "4a", 0, 0.3985, 0.7515], ["O", "4a", 0, 0.403, 0.267], ["O", "4a", 0, 0.4978, 0.7411]], "relaxed_in": "r²SCAN", "starting_structure": "a calculated one from the Materials Project"}, "values": {"electronic_permittivity": 3.9, "refractive_index": 1.97, "principal_refractive_indices": [1.927, 1.996, 1.998], "birefringence": 0.071, "reflectance_below_the_gap": 0.107, "electronic_polarisability_Å3_per_formula_unit": 18.1, "electronic_permittivity_tensor": [[3.98, 0, 0], [0, 3.71, 0], [0, 0, 3.99]], "born_charges_e": [{"site": "Sr1", "mean": 2.43, "tensor": [[2.55, 0, 0], [0, 2.17, -0.03], [0, -0.05, 2.58]]}, {"site": "Sr2", "mean": 2.68, "tensor": [[2.57, 0, 0], [0, 2.73, 0.06], [0, 0.01, 2.73]]}, {"site": "Ta1", "mean": 6.6, "tensor": [[7.17, 0, 0], [0, 6.52, 0.07], [0, -0.13, 6.11]]}, {"site": "Ta2", "mean": 6.99, "tensor": [[7.34, 0, 0], [0, 5.76, -0.09], [0, 0.08, 7.85]]}, {"site": "O1", "mean": -2.88, "tensor": [[-5.57, 0, 0], [0, -1.33, -0.01], [0, 0.01, -1.73]]}, {"site": "O2", "mean": -2.81, "tensor": [[-5.5, 0, 0], [0, -1.67, 0.01], [0, -0.02, -1.27]]}, {"site": "O3", "mean": -2.39, "tensor": [[-1.72, 0, 0], [0, -2.75, 1.0], [0, 1.06, -2.71]]}, {"site": "O4", "mean": -2.34, "tensor": [[-1.66, 0, 0], [0, -2.56, -1.05], [0, -1.07, -2.8]]}, {"site": "O5", "mean": -2.7, "tensor": [[-1.58, 0, 0], [0, -2.94, -1.71], [0, -1.83, -3.57]]}, {"site": "O6", "mean": -2.78, "tensor": [[-1.68, 0, 0], [0, -2.95, 1.66], [0, 1.8, -3.7]]}, {"site": "O7", "mean": -2.8, "tensor": [[-1.93, 0, 0], [0, -2.98, 1.38], [0, 1.65, -3.48]]}]}, "ground_state": {"method": "r²SCAN", "program": "dft", "energy_above_hull_meV_per_atom": 0, "magnetic_order": "none"}, "notes_on_the_results": {"notes": ["The field's k-mesh was a little too coarse. So the response is corrected by two thirds of the change that r²SCAN shows from that mesh to a converged one, since HSE06's electronic permittivity changed by about that share in our tests. Uncorrected, its mean is 3.88."]}, "run_times": {"this_property": ["HSE06 single point (22 atoms, 15 k-points): 33 s on 16 vCPUs (AMD EPYC).", "HSE06 DFPT permittivity and Born charges with their ground state (22 atoms, 15 k-points): 8.6 min on 16 vCPUs (Intel Xeon).", "r²SCAN DFPT permittivity and Born charges with their ground state, 2 runs (22 atoms): 81 s (15 k-points) and 7.9 min (40 k-points, 384-point k-mesh for the field's response in a reduced basis) on 16 vCPUs.", "Together these used 4.9 vCPU-hours."]}}